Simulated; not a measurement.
{"formula": "SrNpZrO6", "space_group": "P-31c", "property": "electric field gradients and quadrupole couplings", "method": {"name": "r²SCAN+U (U = 1 eV on Np)", "program": "dft", "known_error": "In our tests on 74 crystals, none a known magnet or with a U, 83 quadrupole couplings lay typically 10% from the measured ones, but small ones can be far off, and in four salts with nearly degenerate d orbitals Fe's Mössbauer splittings were mostly 1.6 to 3 times too large."}, "notes": ["The gradients are for atoms at rest. Vzz is the tensor's principal value of largest size. A coupling is the size of eQVzz/h, for the isotope's tabulated quadrupole moment Q (Stone, IAEA, INDC(NDS)-0833, 2021).", "Spin–orbit coupling is left out, which can move the gradients at and beside Np. In our tests it moved some heavy elements' by next to nothing, and Bi's in Bi₂Se₃ by over half.", "The gradients are those of the magnetic state, whose order, uneven filling of the orbitals or slight distortion can give a site a gradient or an asymmetry that the structure's symmetry forbids. Where it makes a site's atoms differ, the largest is given. An NQR line leaves out the hyperfine field of that order, which would split it.", "The remaining notes are on the crystal's structure and ground state.", "The ground state's moments on neptunium are the spins alone, without the orbital moments that spin–orbit coupling brings. The real moments on neptunium, and their order, may be quite different, or they may vanish.", "With spin–orbit coupling a gap in r²SCAN+U is usually too narrow, so it needn't be nearer the real one than the gap without.", "r²SCAN+U can choose the wrong magnetic order, or give one to a crystal that really has none."], "caution": "The crystal's structure or ground state is in some doubt; see the notes after the results.", "values": {"sites": {"Sr": {"Vzz_1e21_V_per_m2": -0.21, "asymmetry": 0.0, "isotope": "87Sr", "quadrupole_coupling_size_MHz": 1.56, "highest_NQR_line_MHz": 0.259}, "Np": {"Vzz_1e21_V_per_m2": null}, "Zr": {"Vzz_1e21_V_per_m2": 6.12, "asymmetry": 0.0, "isotope": "91Zr", "quadrupole_coupling_size_MHz": 26.0, "highest_NQR_line_MHz": 7.81}, "O": {"Vzz_1e21_V_per_m2": 2.33, "asymmetry": 0.4, "Vzz_axis": "towards a neighbouring Np", "isotope": "17O", "quadrupole_coupling_size_MHz": 1.44, "highest_NQR_line_MHz": 0.42}}}, "structure": {"cell": {"a": 5.635, "c": 10.292}, "sites": [["Sr", "2b", 0, 0, 0], ["Np", "2c", "1/3", "2/3", 0.25], ["Zr", "2d", "2/3", "1/3", 0.25], ["O", "12i", 0.0052, 0.3733, 0.1446]], "relaxed_in": "r²SCAN+U (U = 1 eV on Np)", "starting_structure": "a calculated one from the Alexandria database"}, "ground_state": {"method": "r²SCAN+U", "program": "dft", "energy_above_hull_meV_per_atom": 86, "magnetic_order": "ferromagnetic", "kind_of_order_is_decided_in_this_method": false}, "notes_on_the_results": {"notes": ["In 10²¹ V/m², Vzz comes out as +38.4 (asymmetry 0.00) at Np. That isn't given as a value, since the f shell may be partly filled, and this calculation can't be relied on for which of its orbitals are filled.", "By Löwdin's projections, O's p orbital along the axis of Vzz holds 1.54 electrons, and the two across it 1.64 each on average. These counts move charge from anions to cations, so they compare only between sites with like neighbours, and to about 0.03 electron. In our tests an imbalance of under 0.2 electron followed the gradient poorly.", "The remaining notes are on the crystal's structure and ground state.", "The magnetic order is undecided, since the lowest states are too close to rank with confidence.", "The gap depends on the order: in r²SCAN+U and on the same k-points, another state, with opposed spins and no net moment, has a gap that is 0.09 eV wider.", "The electrons with a U may settle in several states, and this is the lowest that a search found in this cell."]}, "run_times": {"this_property": ["r²SCAN+U single point with electric field gradients (18 atoms, 196 k-points, spin-polarised): 21 s on 16 vCPUs (Intel Xeon).", "r²SCAN+U single point (18 atoms, 196 k-points, spin-polarised): 26 s on 16 vCPUs (Intel Xeon).", "Together these used 13 vCPU-minutes."]}}